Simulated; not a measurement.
{"formula": "TlSc2PuO8", "space_group": "Cmmm", "property": "Bader charges", "method": {"name": "r²SCAN, with Bader's analysis of the density", "program": "our DFT code", "known_error": "In our tests on over 100 crystals, our DFT code's and VASP's mean charges of an element differed by 0.01 e in the median, and by about 0.3 e at most, in perchlorates, where our DFT code's match a calculation with all the electrons."}, "notes": ["Sites are numbered by element in the order of the structure's list, and are given only where an element's atoms differ by 0.05 e or more.", "A Bader charge is not an oxidation state: in a salt it's usually smaller, and in an alloy it also counts how the atoms share the space.", "Our own script averages the atoms' charges, and gives any maximum of the density on a bond between two like atoms of a non-metal or metalloid to those atoms.", "The values leave out spin–orbit coupling.", "The remaining notes are on the crystal's structure and ground state.", "A partly filled 5f shell has several states in r²SCAN, and a calculation can end in one that is up to 0.1 eV per atom above the lowest, with another gap and another ranking of the magnetic orders.", "r²SCAN puts the filled 5f levels of plutonium too high and the empty ones too low, so the real gap may be much wider than r²SCAN's, as it was by 1.5 to 2 eV in our tests of three dioxides.", "With spin–orbit coupling a gap in r²SCAN is usually too narrow, so it needn't be nearer the real one than the gap without.", "r²SCAN can choose the wrong magnetic order, or give one to a crystal that really has none."], "caution": "The crystal's structure or ground state is in some doubt; see the notes after the results.", "structure": {"cell": {"a": 6.682, "b": 6.953, "c": 6.746}, "sites": [["Tl", "2a", 0, 0, 0], ["Sc", "4l", 0, 0.5, 0.243], ["Pu", "2d", 0, 0, 0.5], ["O", "4g", 0.3104, 0, 0], ["O", "4h", 0.2973, 0, 0.5], ["O", "8n", 0, 0.1997, 0.2849]], "relaxed_in": "r²SCAN", "starting_structure": "a calculated one from the Alexandria database"}, "values": {"mean_charges_e": {"Tl": 1.69, "Sc": 2.15, "Pu": 2.79, "O": -1.1}, "charges_of_unlike_sites_e": {"O1": -1.2, "O2": -1.08, "O3": -1.05}, "mean_basin_volumes_Å3": {"Tl": 15.8, "Sc": 8.7, "Pu": 12.8, "O": 13.8}}, "ground_state": {"method": "r²SCAN", "program": "our DFT code", "energy_above_hull_meV_per_atom": 80, "magnetic_order": "antiferromagnetic"}, "notes_on_the_results": {"notes": ["The remaining notes are on the crystal's structure and ground state.", "The ground state's moments on plutonium are the spins alone, without the orbital moments that spin–orbit coupling brings. The real moments on plutonium, and their order, may be quite different, or they may vanish."]}, "run_times": {"this_property": ["Our DFT code, r²SCAN single point with Bader charges (24 atoms, 128 k-points, spin-polarised): 17 s on 16 vCPUs (AMD EPYC)."]}}